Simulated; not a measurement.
{"material": "amorphous Ge₃₉Te₃₇Se₂₄", "family": "selector and phase-change alloys", "design": {"base": "Ge", "second": "Se", "second_percent": 24, "third": "Te", "third_percent": 37, "fourth": null, "fourth_percent": 0}, "nominal_atomic_percent": {"Ge": 39.0, "Se": 24.0, "Te": 37.0}, "method": "A learned potential (a NEP) cooled 6 melts of about 100 atoms (starting temperature 1200 K) at 0.7 K/ps, under 0.3 GPa, and another, PET-MAD, annealed them. r²SCAN+rVV10 then relaxed each glass's atoms and volume at 0 K. The melts were cooled under a load, which was chosen to bring six trial glasses near their measured densities. So fast a quench leaves more disorder than a real glass has, and the composition may really crystallise or unmix. VASP then calculated the cells in r²SCAN+rVV10 at one k-point, without spin. A cell counts as relaxed if no force is over 0.15 eV/Å. A learned potential proposes how the ions follow a strain or a field, and directions in which it slides are pinned. That can leave one cell's modulus a fifth too high. The moduli are Voigt's averages, an upper bound. Neighbours are counted within 0.4 Å of the sum of their covalent radii but not across four-membered rings, and their means are over the atoms. The mean bond length averages each kind of bond's median. The formation energy is from the elements' crystals and molecules, whose runs had their own cutoff and k-meshes, with no correction. The electrons' responses are plain r²SCAN's. The spectrum is of independent electrons on a finer mesh, with the empty bands raised by HSE06's shift. Tauc's line is fitted where α is 100,000 to 400,000 per cm. The index is at 1550 nm, from that spectrum alone. The index leaves out the defects' absorption, below the Tauc gap or under 0.25 eV in r²SCAN. A nearly gapless cell's index can be a fifth from the others'.", "check_against_measurements": {"summary": "Against measurements on chalcogenide films and glasses, this method's mean error, and its root-mean-square error in a change, were: density 3% low and 4% (32 cases, and 1 with no value); Young's modulus 14% low and 20% (32 cases); index 7% high and 11% (18 cases); dielectric constant κ 4% high and 24% (8 cases, and 2 with no value); Tauc gap 22% low and 29% (27 cases). Over amorphous materials of all sorts, they were 1% high and 2% for 50 bond lengths, and 1% high and 13% for 53 coordination numbers. Between like materials the Tauc gap did no better than predicting no change. There were too few cases to judge dielectric constant κ. No formation energy or thermal conductivity was compared.", "properties": {"density": {"bar": "met", "least_change_taken_as_resolved": "10%"}, "Young's modulus": {"bar": "missed, with an error in a change of 20%, against a bar of 13% and 44% for predicting no change", "least_change_taken_as_resolved": "22%"}, "refractive index": {"bar": "missed, with an error in a change of 11%, against a bar of 3.5% and 22% for predicting no change", "least_change_taken_as_resolved": "13%"}, "mean bond length": {"bar": "missed, with an error in a change of 2.7% among films, against a bar of 2% and 22% for predicting no change", "least_change_taken_as_resolved": "4%"}, "mean coordination number": {"bar": "missed, with an error in a change of 13% (15% among films), against a bar of 10% and 69% for predicting no change", "least_change_taken_as_resolved": "17%"}}, "failed": {"Tauc gap, between like materials": "an error in a change of 29%, against a bar of 9% and 24% for predicting no change"}}, "remarks": ["Tauc's line is fitted to the cells' mean r²SCAN spectrum of independent electrons, raised by that much, where α is 100,000 to 400,000 cm⁻¹."], "density_g_per_cm3": {"mean": 5.023, "standard_error": 0.024, "cells": 6}, "youngs_modulus_gpa": {"mean": 21.834, "standard_error": 0.784, "cells": 6}, "refractive_index": {"mean": 3.791, "standard_error": 0.144, "cells": 4}, "static_dielectric_constant": {"mean": 17.468, "standard_error": 1.456, "cells": 3}, "tauc_gap_ev": {"mean": 0.67, "standard_error": 0.092, "cells": 4}, "mean_coordination": {"mean": 2.76, "standard_error": 0.012, "cells": 6}, "mean_bond_length_angstrom": {"mean": 2.563, "standard_error": 0.007, "cells": 6}, "formation_energy_ev_per_atom": {"mean": -0.039, "standard_error": 0.004, "cells": 6}, "reuss_lower_bound_on_youngs_modulus_gpa": 20.069, "neighbours": {"Ge": {"Ge": {"number": 0.376, "median_distance_angstrom": 2.51}, "Se": {"number": 1.299, "median_distance_angstrom": 2.41}, "Te": {"number": 1.902, "median_distance_angstrom": 2.651}}, "Se": {"Ge": {"number": 2.111, "median_distance_angstrom": 2.41}}, "Te": {"Ge": {"number": 2.005, "median_distance_angstrom": 2.651}, "Te": {"number": 0.297, "median_distance_angstrom": 2.843}}}, "spectrum": {"note": "Near and below the gap it includes the defect states that so fast a quench leaves.", "photon_energy_ev": [0.2, 0.7, 1.2, 1.7, 2.2, 2.7, 3.2, 3.7], "epsilon_2": [0.0, 0.085, 4.187, 7.383, 9.576, 10.211, 10.856, 11.408]}, "notes_on_the_results": {"remarks": ["Cell 2 gave no response to a field. Its ε∞ was very uneven or far too large, as a level in the gap can make it, and is left out.", "HSE06's highest filled and lowest empty levels at Γ, which may be a defect's, lie 1.03, 1.00, 0.77, 1.08 eV apart in the cells. It puts the six levels on each side of the gap 0.37 eV further apart, on average, than r²SCAN does.", "The cells' own indices are 3.777, 4.049, 3.937, 3.368, and those cells' mean density is 5.042 g/cm³.", "These cells' mean spectrum absorbs at the index's wavelength (α is about 5,000 cm⁻¹), so that figure is the real part."]}, "run_times": ["melt and quench on a learned NEP in LAMMPS, and an anneal on PET-MAD-S 1.6, 6 runs (100 atoms): 1,294 to 1,325 s each on 4 vCPUs (AMD EPYC).", "r²SCAN+rVV10 relaxation in VASP, 6 runs (100 atoms): 561 to 1,905 s each on 16 vCPUs (AMD EPYC, Intel Xeon).", "r²SCAN response to a field in VASP, 4 runs (100 atoms): 2,480 to 3,074 s each on 16 vCPUs (AMD EPYC).", "r²SCAN+rVV10 force constants in VASP, 4 runs (100 atoms): 388 to 920 s each on 16 vCPUs (AMD EPYC, Intel Xeon).", "r²SCAN+rVV10 elastic constants in VASP, 6 runs (100 atoms): 631 to 1,219 s each on 16 vCPUs (AMD EPYC, Intel Xeon).", "HSE06 levels in VASP, 4 runs (100 atoms): 217 to 705 s each on 16 vCPUs (AMD EPYC).", "r²SCAN optical spectrum in VASP, 4 runs (100 atoms): 627 to 750 s each on 16 vCPUs (AMD EPYC, Intel Xeon)."]}